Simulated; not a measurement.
{"formula": "YZr5P6", "space_group": "C2/m", "property": "relaxed structure and formation energy", "method": {"name": "r²SCAN", "program": "dft", "known_error": "On compounds other than oxides and halides in our tests, it missed measured formation enthalpies by 0.06 eV per atom and volumes by 1.6% on average. Its competing phases and elements may have used any of our builds. Put on one zero, their energies agreed within 0.13 meV per atom in nine of ten, but about one magnetic run in fifty ended in another state."}, "notes": ["A learned potential took the relaxation's first steps, and DFT finished it. No distortion of lower symmetry was looked for, except any that an order of spins or orbitals brings, so the crystal may be unstable against one.", "The hull is built from a list of measured and predicted phases of these elements, in the same method. Most of those were relaxed by a learned potential and then loosely by DFT, which in a few left the potential's cell as it was.", "In our tests the cohesive energies of 22 transition metals missed by 0.4 eV per atom on average, and a compound carries its elements' errors in proportion.", "The states at the Fermi level are averaged over about 0.1 eV.", "A label such as Zr1 counts that element's sites, in the structure's order.", "The formation energy is relative to hcp Y (ferromagnetic in r²SCAN, unlike the real metal; the moments lower that metal by about 40 meV per Y atom), ω-Zr (lower in r²SCAN than its usual form) and black P (measured enthalpies usually start from red P or else from white P, which lies higher).", "Our list of phases has no other structure of this formula, so none was compared."], "structure": {"cell": {"a": 6.542, "b": 11.346, "c": 6.554, "beta": 109.5}, "sites": [["Y", "2a", 0, 0, 0], ["Zr", "2d", 0, 0.5, 0.5], ["Zr", "4g", 0, 0.3334, 0], ["Zr", "4h", 0, 0.1626, 0.5], ["P", "4i", 0.2569, 0, 0.7487], ["P", "8j", 0.2442, 0.3295, 0.7437]], "relaxed_in": "r²SCAN", "before_relaxation": {"source": "a calculated one from the Alexandria database", "space_group": "C2/m", "cell": {"a": 6.556, "b": 11.333, "c": 6.567, "beta": 109.46}, "sites": [["Y", "2a", 0, 0, 0], ["Zr", "2d", 0, 0.5, 0.5], ["Zr", "4g", 0, 0.3331, 0], ["Zr", "4h", 0, 0.1627, 0.5], ["P", "4i", 0.2569, 0, 0.749], ["P", "8j", 0.2445, 0.3296, 0.7437]]}}, "values": {"formation_energy_eV_per_atom": -1.565, "energy_above_hull_meV_per_atom": 45, "cohesive_energy_eV_per_atom": 5.97, "band_gap_eV": 0.0, "states_at_fermi_level_per_eV_per_atom": 0.4, "unenhanced_sommerfeld_coefficient_mJ_per_K2_per_mol_of_atoms": 0.94, "density_g_per_cm3": 5.29, "volume_Å3_per_atom": 19.11, "magnetic_order": "none", "dimensions_of_bonding": 3, "is_polar": false, "nearest_neighbours_Å": {"Zr–P": 2.63, "Y–P": 2.72}, "neighbours": {"Y": "6 P (2 at 2.72 and 4 at 2.74 Å) [YP₆ octahedron]", "Zr1": "6 P (2 at 2.63 and 4 at 2.67 Å), 10 Zr (4 at 3.76, 4 at 3.78 and 2 at 3.83 Å) and 2 Y at 3.78 Å [ZrP₆ octahedron]", "Zr2": "6 P (2 at 2.66 and 4 at 2.68 Å), 3 Y at 3.78 Å and 9 Zr (7 at 3.78 and 2 at 3.81 Å) [ZrP₆ octahedron]", "Zr3": "6 P (2 at 2.64, 2 at 2.66 and 2 at 2.67 Å), 10 Zr at 3.69 to 3.83 Å and 2 Y at 3.76 Å [ZrP₆ octahedron]", "P1": "5 Zr (1 at 2.63 and 4 at 2.66 Å) and 1 Y at 2.72 Å", "P2": "5 Zr (1 at 2.64, 2 at 2.67 and 2 at 2.68 Å) and 1 Y at 2.74 Å"}, "lowest_mixture_of_other_formulas": [{"formula": "ZrP", "space_group": "P6_3/mmc", "share_of_atoms": 0.833, "formation_energy_eV_per_atom": -1.557, "structure_is_from": "the Materials Project"}, {"formula": "YP", "space_group": "Fm-3m", "share_of_atoms": 0.167, "formation_energy_eV_per_atom": -1.872, "structure_is_from": "the Materials Project"}], "energy_above_that_mixture_meV_per_atom": 45}, "notes_on_the_results": {"notes": ["Through its 6 P, Y shares edges with 12 Zr, and corners with 6 Zr. Through their 6 P, Zr1 and Zr3 each share edges with 2 Y and 10 Zr, and corners with 2 Y and 4 Zr (Zr–P–Zr 177 to 178°). Through its 6 P, Zr2 shares edges with 3 Y and 9 Zr, and corners with 6 Zr (Zr–P–Zr 177 to 178°).", "No lower state came from starting with parallel spins."]}, "run_times": {"relaxation_and_ground_state": ["The learned potential PET-MAD, first guess at the structure, which DFT may not use (12 atoms): 8 s on 4 vCPUs (AMD EPYC).", "r²SCAN single point, 2 runs (12 atoms): 9 s (135 k-points, light settings) and 19 s (36 k-points, spin-polarised) on 4 vCPUs (Intel Xeon).", "r²SCAN single point, 3 runs (12 atoms): from 5 s (135 k-points, spin-polarised, light settings) to 12 s (448 k-points) on 16 vCPUs, summing to 26 s.", "r²SCAN relaxation (12 atoms, 192 k-points, 5 steps): 12 s on 16 vCPUs (Intel Xeon).", "r²SCAN single point with band energies (12 atoms, 6×6×6 k-mesh, bands at 282 k-points): 19 s on 16 vCPUs (Intel Xeon).", "Together these used 18 vCPU-minutes."]}}